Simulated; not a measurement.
{"step": "SiH2I2* → SiHI2* + H*", "face": "TiSi(210)", "about": "Part of a network of reactions for the thermal atomic layer deposition of TiSi on itself. The slab was cut from the crystal at rev-vdW-DF2's lattice (a = 6.520, b = 3.632, c = 4.994 Å), and is 8.2 Å thick, with its lowest 56% of atoms held and Si outermost. In rev-vdW-DF2 it had the lowest surface energy of 38 endings of 9 low-index faces that aren't polar, each in its smallest cell, at chemical potentials midway between those of the film's equilibria with its two neighbouring solids. In rev-vdW-DF2's tests of this slab with Cl, CO and an adatom, a finer k-mesh than the energies' moved an energy of adsorption by up to 0.005 eV (0.3%), a wider cell (where the site was the same) by 0.006 eV (0.4%), and more held layers by 0.03 eV (1.6%), where the percentages are of those energies' mean size.", "method": "Plane-wave PAW DFT in our DFT code. rev-vdW-DF2 made the structures and vibrations, from starts that learned potentials proposed, and r²SCAN+rVV10, optB88-vdW and RPBE are single points on those structures. optB88-vdW is close kin to rev-vdW-DF2, so their agreement shows little, and RPBE has no dispersion, so it binds large fragments too weakly. A star marks what is adsorbed. Each fragment is alone in its cell on a clean face, where a film that grows is crowded and rough. Energies are electronic, with no zero-point energy unless they say so. The slab is Ti32Si32, with its lowest 36 atoms held, in a cell of 0.97 nm² by 25 Å, with a dipole correction. Its k-mesh is 2×2 shifted for structures and 3×3 shifted for energies, which are extrapolated from a Gaussian smearing of 0.2 eV. Each energy had a search for lower electronic states. rev-vdW-DF2's also tested for a magnet, and the other methods have spin only where it found one. Wavenumbers are with the slab held still, so by the reduced mass the stretch of a bond to one of its atoms is too low, by up to about half where that atom is much the lighter. Reactants and products are each at their lowest found, and apart, from runs that aren't among those timed here. For a metal complex that any cycle doses, a whole silane, H2, O2, O3 and N2O, that is only among the forms in which it lands from the gas. Free molecules and solids were relaxed in rev-vdW-DF2 too, in cells and meshes of their own, and each method has one cutoff for them and the slab. Atoms count as bonded within 1.22 times the sum of their covalent radii plus 0.1 Å, and hollows of different stacking aren't told apart.", "search": "The learned potential PET-MAD began 18 scans and 40 guesses with the bonds half made, and refined the lowest, which it also tried at 24 other places. Another learned potential climbed from 32 copies of the lowest tops. DFT tried 3 of the lowest paths, and a lower one may exist. Moves between sites and conformers are taken to be faster than the step. One calculator jumped between all these structures, which is the likely cause of any warning on its trajectory's energy.", "known_errors": ["Against 15 barriers of small molecules on Ru, Rh, Ir and NiAl, derived from measurements (three are those of functionals that match molecular beams, one of them RPBE), the mean absolute error was 0.41 eV (46% of the mean size) in rev-vdW-DF2, 0.50 (55%) in r²SCAN+rVV10, 0.35 (39%) in optB88-vdW and 0.16 (18%) in RPBE. On average rev-vdW-DF2 put the 7 from the gas 0.56 eV (77%) too low, the 5 splittings on the surface 0.29 eV (31%) too low and the 3 recombinations 0.28 eV (22%) too high. In rev-vdW-DF2, 29 differences between them of over 0.2 eV (0.87 on average) were 58% off, and 86% had the right sign. So rev-vdW-DF2 missed our pass mark (0.2 eV and 25%, with differences under 50% off and 85% right in sign). RPBE met it. Trends between faces are barely tested. No measured case had a halogen, a precursor or a large ligand, or was on Mo or a silicide.", "A random 162 steps were searched again on PET-MAD alone, about three times as hard and from another seed. In rev-vdW-DF2 its top was over 0.1 eV lower (about 14% of a typical barrier) in 24, and that much higher in 11. Only 10 of the lower ones were converged saddles that lead to the products, and those were at most 0.5 eV lower.", "As a test of the program alone, VASP made r²SCAN+rVV10 single points on the same structures for 1099 steps of smaller fragments without spin. Its barriers differed from our DFT code's by a mean 0.004 eV (0.6% of their mean size), and by at most 0.03."], "outcome": "The top is a saddle that was converged on DFT's forces, with a negative curvature along its mode. DFT relaxations from its two sides gave the structures before and after it. Those could stop at 0.05 eV/Å, so either may be a shelf and no true minimum.", "top_above_the_reactants_eV": {"rev-vdW-DF2": 0.27, "r²SCAN+rVV10": 0.25, "optB88-vdW": 0.31, "RPBE": 0.17, "range": "0.14 eV, 56% of their mean size (0.06 eV without RPBE)"}, "top_above_the_free_molecule_eV": {"rev-vdW-DF2": -1.81, "r²SCAN+rVV10": -1.78, "optB88-vdW": -1.7, "RPBE": -0.6, "range": "1.21 eV, 82% of their mean size (0.11 eV without RPBE)", "signs": "agree"}, "reaction_energy_eV": {"rev-vdW-DF2": -0.22, "r²SCAN+rVV10": -0.12, "optB88-vdW": -0.25, "RPBE": -0.13, "range": "0.13 eV, 72% of their mean size (0.13 eV without RPBE)", "signs": "agree"}, "rates": {"about": "By transition-state theory, at kT/h over the highest in free energy of the top and the two sides, with no tunnelling, diffusion or count of equivalent paths. Where two fragments meet, a constant is per site, and is to be multiplied by both coverages. The adsorbate's atoms vibrate harmonically on a rigid slab, with imaginary modes and those under 50 cm⁻¹ raised to that, which understates the entropy of what is loosely bound.", "°C": [200, 300, 400], "forward": {"rev-vdW-DF2_zero_point_change_to_the_top_eV": -0.08, "rev-vdW-DF2_prefactor_over_the_top_at_300_°C_per_s": "6.3e+12", "log10_rate_constant_per_s": {"rev-vdW-DF2": [10.7, 11.1, 11.4], "r²SCAN+rVV10": [11.0, 11.3, 11.6], "optB88-vdW": [10.3, 10.8, 11.1], "RPBE": [11.8, 12.0, 12.2], "range": [1.5, 1.2, 1.1], "range_without_RPBE": [0.7, 0.5, 0.5]}}, "backward": {"rev-vdW-DF2_zero_point_change_to_the_top_eV": -0.05, "rev-vdW-DF2_prefactor_over_the_top_at_300_°C_per_s": "7.3e+12", "log10_rate_constant_per_s": {"rev-vdW-DF2": [8.1, 9.0, 9.6], "r²SCAN+rVV10": [9.3, 10.0, 10.5], "optB88-vdW": [7.4, 8.4, 9.1], "RPBE": [10.1, 10.6, 11.0], "range": [2.7, 2.2, 1.9], "range_without_RPBE": [1.9, 1.6, 1.4]}}, "from_the_gas": {"about": "Of an ideal gas that is trapped at every collision, and then either leaves or takes this step, on 15 sites a nm².", "collisions_per_site_and_s_at_10_Pa": [4800.0, 4400.0, 4000.0], "log10_chance_per_collision": {"rev-vdW-DF2": [0.0, 0.0, 0.0], "r²SCAN+rVV10": [0.0, 0.0, 0.0], "optB88-vdW": [0.0, 0.0, 0.0], "RPBE": [0.0, 0.0, -0.1], "range": [0.0, 0.0, 0.1], "range_without_RPBE": [0.0, 0.0, 0.0]}}}, "in_rev-vdW-DF2": {"apart": {"SiH2I2*": "I to 1 Ti (×2); Si to 1 Si and 2 Ti; H to 1 Ti", "H*": "H to 1 Si and 2 Ti", "SiHI2*": "I to 1 Ti (×2); Si to 1 Si and 1 Ti; H to 1 Ti"}, "along_the_path": {"before": {"eV_against_the_top_on_the_structures_mesh": -0.12, "parting_Si2–H3_Å": 1.64, "bonded": "I to 1 Ti; Si to 1 Si and 2 Ti; H to 1 Ti (×2)"}, "top": {"eV_against_the_top_on_the_structures_mesh": 0.0, "parting_Si2–H3_Å": 1.98, "bonded": "I to 1 Ti; Si to 1 Si and 2 Ti; H to 1 Si and 1 Ti; H to 1 Ti"}, "after": {"eV_against_the_top_on_the_structures_mesh": -0.11, "parting_Si2–H3_Å": 2.43, "bonded": "I to 1 Ti; Si to 1 Si and 2 Ti; H to 1 Si and 2 Ti; H to 1 Ti"}}, "at_the_top": {"bonds_to_the_slab_Å": {"I1–Ti(s)": [2.89], "Si2–Ti(s)": [2.49, 2.78], "Si2–Si(s)": [2.68], "H3–Ti(s)": [1.84], "H3–Si(s)": [1.9], "H4–Ti(s)": [2.01]}, "own_bonds_Å": {"I1–Si2": 2.76, "Si2–H4": 1.6, "Si2–I5": 2.51}, "bader_charge_e": -0.93, "bader_charges_e": {"I1": -0.43, "Si2": 0.98, "H3": -0.4, "H4": -0.63, "I5": -0.45}, "work_function_eV": {"clean": 4.59, "with_it": 4.95}, "d_band_centre_of_the_bonded_atoms_when_clean_eV": 1.03, "largest_move_of_a_slab_atom_Å": 0.18, "wavenumbers_cm-1": "502i 25 31 45 69 80 100 195 245 359 530 562 1009 1377 1568", "structure_Å": "I1 0.00 0.00 2.42; Si2 2.33 -1.13 1.45; H3 2.22 0.71 0.73; H4 1.82 -2.64 1.59; I5 3.80 -0.95 3.48; Ti(s) -0.20 1.09 -0.24; Ti(s) 2.71 -0.17 -0.82; Ti(s) 2.09 -3.27 -0.30; Si(s) 4.32 -2.08 -0.06; Si(s) 2.02 2.43 -0.04"}}, "doubts": ["Some of these results are doubtful; see the notes after them."], "notes_on_the_results": {"doubts": ["On PET-MAD the molecule broke as it landed in 46 of 112 tries, so it probably also has a faster way to split than this one."]}, "run_times": ["a search for a fragment's poses with the learned potential PET-MAD (69 atoms): 871 s on 16 vCPUs (Intel Xeon).", "a search for a step's saddles with the learned potential PET-MAD (69 atoms): 802 s on 16 vCPUs (AMD EPYC).", "rev-vdW-DF2 search for a saddle and its ends in our DFT code, with the learned potential PET-MAD choosing the steps (69 atoms): 469 s on 16 vCPUs (AMD EPYC).", "rev-vdW-DF2 relaxation of a slab in our DFT code (64 atoms): 52 s on 16 vCPUs (Intel Xeon).", "rev-vdW-DF2 single point on a slab in our DFT code, with a search for lower electronic states, 3 runs (64 to 69 atoms): 60 to 601 s each on 16 vCPUs (AMD EPYC, Intel Xeon).", "r²SCAN+rVV10 single point on a slab in our DFT code, with a search for lower electronic states, 2 runs (64 to 69 atoms): 108 to 346 s each on 16 vCPUs (AMD EPYC, Intel Xeon).", "optB88-vdW single point on a slab in our DFT code, with a search for lower electronic states, 2 runs (64 to 69 atoms): 72 s each on 16 vCPUs (Intel Xeon).", "RPBE single point on a slab in our DFT code, with a search for lower electronic states, 2 runs (64 to 69 atoms): 27 to 32 s each on 16 vCPUs (AMD EPYC, Intel Xeon).", "searches for saddles and their ends with a learned potential, and not DFT (69 atoms): 16 s on one shared H100.", "rev-vdW-DF2 force constants of an adsorbate by finite differences in our DFT code (69 atoms): 505 s on 16 vCPUs (Intel Xeon)."]}